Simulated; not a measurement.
{"formula": "NiTiTe2", "space_group": "Cmce", "property": "Bader charges", "method": {"name": "r²SCAN+rVV10, with Bader's analysis of the density", "program": "our DFT code", "known_error": "In our tests on over 100 crystals, our DFT code's and VASP's mean charges of an element differed by 0.01 e in the median, and by about 0.3 e at most, in perchlorates, where our DFT code's match a calculation with all the electrons."}, "notes": ["Sites are numbered by element in the order of the structure's list, and are given only where an element's atoms differ by 0.05 e or more.", "A Bader charge is not an oxidation state: in a salt it's usually smaller, and in an alloy it also counts how the atoms share the space.", "Our own script averages the atoms' charges, and gives any maximum of the density on a bond between two like atoms of a non-metal or metalloid to those atoms.", "Electrons between the atoms, as in an electride, count as an atom's unless the density has a maximum there.", "The values leave out spin–orbit coupling."], "structure": {"cell": {"a": 7.827, "b": 14.543, "c": 6.373}, "sites": [["Ni", "8f", 0, 0.0596, 0.1387], ["Ti", "8d", 0.2851, 0, 0], ["Te", "8e", 0.25, 0.157, 0.25], ["Te", "8f", 0, 0.1067, 0.7478]], "relaxed_in": "r²SCAN+rVV10", "starting_structure": "a calculated one from the Alexandria database"}, "values": {"mean_charges_e": {"Ni": -0.32, "Ti": 1.42, "Te": -0.55}, "charges_of_unlike_sites_e": {"Te1": -0.51, "Te2": -0.59}, "mean_basin_volumes_Å3": {"Ni": 13.1, "Ti": 10.7, "Te": 33.4}}, "ground_state": {"method": "r²SCAN+rVV10", "program": "our DFT code", "energy_above_hull_meV_per_atom": 0, "magnetic_order": "none"}, "run_times": {"this_property": ["Our DFT code, r²SCAN+rVV10 single point with Bader charges (16 atoms, 240 k-points): 17 s on 16 vCPUs (AMD EPYC)."]}}